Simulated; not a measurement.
{"formula": "CaY2Te2Se2", "space_group": "P2/m", "property": "large polarons", "method": {"name": "r²SCAN+rVV10, by Fröhlich's model and Feynman's solution of it, from the band masses, the Born charges and the vibrations at Γ, with the response to a field in r²SCAN", "program": "dft", "known_error": "In our tests on six simple semiconductors and halides, the electrons' coupling lay within 20% of the value that follows from measurements in five (listed by Devreese, arXiv:cond-mat/0004497) and was half of it in CuCl (whose measured phonon we took from memory), and holes, edges of d or f bands and compounds of Pb, Bi or Po weren't tested."}, "notes": ["Spin–orbit coupling is left out. Where an edge is made of the levels of Te or Se, other than s levels, it can change that carrier's mass severalfold, and the other values change with the mass.", "Masses are in electron masses, at the polar phonons' energy from each band edge, and α is the Fröhlich coupling. The model leaves out short-range forces, which can trap a carrier whatever its α.", "Here k is in the reciprocal vectors of the cell that is given.", "The remaining notes are on the crystal's structure and ground state.", "The gap in r²SCAN+rVV10 is typically 20 to 30% too narrow, by our tests.", "With spin–orbit coupling a gap in r²SCAN+rVV10 is usually too narrow, so it needn't be nearer the real one than the gap without."], "caution": "Some of these results are doubtful; see the notes after them.", "structure": {"cell": {"a": 7.185, "b": 4.284, "c": 7.276, "beta": 102.63}, "sites": [["Ca", "1a", 0, 0, 0], ["Y", "1f", 0, 0.5, 0.5], ["Y", "1g", 0.5, 0, 0.5], ["Te", "2n", 0.2821, 0.5, 0.2316], ["Se", "2m", 0.2153, 0, 0.7095]], "relaxed_in": "r²SCAN+rVV10", "starting_structure": "a calculated one, made by putting other elements into a structure from the Materials Project or the Crystallography Open Database and relaxing it with the learned potential PET-OMat"}, "values": {"electron_frohlich_coupling": null, "electron_polaron_binding_meV": null, "electron_polaron_mass_m_e": null, "hole_frohlich_coupling": null, "hole_polaron_binding_meV": null, "hole_polaron_mass_m_e": null, "mean_longitudinal_polar_phonon_meV": 27}, "ground_state": {"method": "r²SCAN+rVV10", "program": "dft", "energy_above_hull_meV_per_atom": 23, "magnetic_order": "none"}, "notes_on_the_results": {"notes": ["ε∞ is 6.60 and ε₀ is 13.8, and 1/ε∞ − 1/ε₀, as a mean over directions, is 0.0786. The longitudinal polar modes that screen most lie between 22 and 31 meV.", "Electrons, at the zone-boundary point k = (0.5, 0.5, −0.5): the conductivity mass is 0.37, and α uses ⟨√m⟩² = 0.38. Summed over the polar modes, α is 1.10, and with a mean phonon of 27 meV the length √(ħ/2mω) is 19.2 Å. The polaron is bound by 30.1 meV, and its mass is 0.46. None of these numbers for the electrons counts as a value, since in r²SCAN+rVV10 another valley at Γ, or a flat stretch of the band, lies within 0.05 eV of their edge, and the model leaves that out.", "Holes, at Γ: the conductivity mass is 0.45, and α uses ⟨√m⟩² = 0.48, over 2 bands. Summed over the polar modes, α is 1.22, and with a mean phonon of 27 meV the length √(ħ/2mω) is 17.2 Å. The polaron is bound by 33.6 meV, and its mass is 0.58. With the band's anisotropy, the coupling is taken to add to the polaron's mass as α = 1.37 would in a round band. By direction and band, the masses run from about 0.16 to 1.4 or more, so one mass stands for them only roughly. None of these numbers for the holes counts as a value, since in r²SCAN+rVV10 another valley at the zone-boundary point k = (0.5, 0, 0), or a flat stretch of the band, lies within 0.05 eV of their edge, and the model leaves that out.", "With so narrow a calculated gap, ε∞ and a light band's mass can be far off, and the polarons' values with them."]}, "run_times": {"this_property": ["r²SCAN+rVV10 finite-difference Γ-point phonons with their ground state (7 atoms, 120 k-points): 69 s on 16 vCPUs (Intel Xeon).", "r²SCAN DFPT permittivity and Born charges with their ground state (7 atoms, 120 k-points, further k-points of its own for the field's response): 34 s on 16 vCPUs (AMD EPYC).", "r²SCAN+rVV10 single point with band energies, 2 runs (7 atoms, 48 k-points, bands at 105 k-points): 8 to 9 s each on 16 vCPUs (AMD EPYC).", "r²SCAN+rVV10 single point with band energies, 5 runs (7 atoms, 48 k-points): from 6 s (bands at 5 k-points) to 12 s (bands at 21 k-points) on 4 vCPUs, summing to 40 s.", "Together these used 35 vCPU-minutes."]}}